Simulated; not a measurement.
{"material": "ZrO2 with Zn on 6.25% of the cation sites and W on 6.25% of the cation sites, stress-free", "series": ["Fluorite oxides with 2 Zn on cation sites and 2 W on cation sites, in a cell of 32 formula units, stress-free: the host changes", "ZrO2 with 2 X on cation sites and 2 W on cation sites, in a cell of 32 formula units, stress-free: the element X changes", "ZrO2 with n Zn on cation sites and n W on cation sites, in a cell of 32 formula units, stress-free: the number n changes"], "method": "Plane-wave PAW DFT in our DFT code, with static nuclei, in a neutral periodic cell of 32 formula units, Zr28Zn2W2O64. Structures were searched with the learned potential PET-MAD, which also proposed the steps, and relaxed on r²SCAN+rVV10's forces at the k-point (¼, ¼, ¼). Values in r²SCAN, PBEsol and LDA are each relaxed again in that functional, on its own lattice, and HSE06's are single points on the r²SCAN+rVV10 structures. Energies, gaps and charges are taken on four k-points that include Γ, after a search for lower electronic states, which also tries spin in the main method, and in the others if the gap is narrow. A gap is between the last filled and the first empty level there, a defect's included. The smooth cutoff is centred at 570 eV, or 510 eV in HSE06. The cell's edges are free and its angles held. The polar phase's long axis is a, its polar and spacer layers alternate along b, and its polar axis is c. Space groups are those of the pure oxides. The starting state was tested for a plateau by relaxing its atoms further, towards 0.001 eV/Å, and then its cell if they moved, and any fall of over 0.5 meV per formula unit was kept. The reversed states and any minimum on a route weren't tested so. The cations are in one fixed quasi-random arrangement. Coordinations are Hoppe's effective ones, with their weighted bond lengths. The dopants' and vacancies' sites aren't searched again in the reversed state, so it can differ in energy. Uniform reversal is a climbing elastic band on which the rows of anions along c are held in step, as is the ions' net shift along a and b. The atoms are otherwise free. A barrier is its top over the starting state. That top wasn't tested for a second unstable direction, so a lower way may lie beside it. The polarisation is half the charge that a reversal moves along c, by Berry phases. Those phases, and the images' and the reversed state's energies, are at (¼, ¼, ¼). The steepest slope is the field along c at which the band's own path would run downhill throughout. Nothing is relaxed in a field, so it only estimates the intrinsic coercive field. Real films switch by nuclei and moving walls, at lower fields. The free path holds no atoms, and its barrier depends on the cell's size. It was searched with PET-MAD, on which its way between the saddles rests. The other methods have only the saddle that is highest in the main one.", "known_errors": ["The checks against measurements give mean differences, for r²SCAN+rVV10 unless another method is named. Our marks were set beforehand. A value's is in brackets, and changes between compositions or stresses have to be within 50% of their size, with 80% going the right way.", "The polarisation by the tetragonal route, against spontaneous ones inferred from Y-doped HfO2 films: 12% off on 3 values (mark 20%). This met our marks.", "That polarisation, against √3 times the remanent one of (111) HfO2 films with Ce, Y or Zr: 2.1 times as large on 5 values (mark 20%); the changes are 46% off; 2 of 2 go the right way. This missed our marks. A remanent value counts only the part of a film that is polar and switches.", "The steepest slope of a uniform reversal's energy against its polarisation, on the route where it's least, against the coercive fields along c of (111) HfO2 films with Ce, Y or Zr: 7.7 times as large on 5 values (mark 50%). This missed our marks. Films switch by nuclei and moving walls.", "Barriers have no measured values. Other dopants weren't checked, nor the effects of vacancies or strain.", "VASP's r²SCAN+rVV10 differs by 4% on 22 barriers (of 74 meV per formula unit on average).", "In undoped crystals, on 24 barriers (of 106 meV per formula unit on average), the differences from the RPA are 5% for r²SCAN+rVV10, 7% for r²SCAN, 5% for PBEsol, 9% for LDA and 12% for HSE06.", "The free path is searched twice, the second time harder, and the lower sound one is kept. ", "Our DFT code warns that the Berry phases' mesh is coarse, but 2×2×4 k-points changed 15 polarisations by 0.3% at most.", "Another quasi-random arrangement of the dopants changed 48 uniform barriers by 11% on average, and 37 meV per formula unit at most."], "doubts": ["Some of these results are doubtful; see the notes after them."], "starting_state": {"r²SCAN+rVV10": {"a_b_c_A": [5.263, 5.037, 5.069], "volume_per_cation_site_A3": 33.59, "by_element": {"Zn": {"coordination": 5.5, "bond_A": 2.121, "bader_charge_e": 1.41}, "Zr": {"coordination": 6.6, "bond_A": 2.139, "bader_charge_e": 2.69}, "W": {"coordination": 6.3, "bond_A": 1.965, "bader_charge_e": 3.14}, "O": {"coordination": 3.3, "bond_A": 2.119, "bader_charge_e": -1.32}}, "mean_anion_shifts_from_fluorite_A": {"tetragonal_along_a": 0.366, "polar_along_c": 0.273, "antipolar_along_c": 0.278}}, "gap_eV": {"r²SCAN+rVV10": 2.92, "HSE06": 4.01}}, "uniform_reversal": {"by the tetragonal structure": {"motion": "The threefold oxygens go back through their fluorite sites, and the same layers end polar.", "barrier_meV_per_formula_unit": {"r²SCAN+rVV10": 26.0, "r²SCAN": 21.3, "PBEsol": 26.7, "LDA": 27.0, "HSE06": 22.2}, "polarisation_uC_per_cm2": {"r²SCAN+rVV10": 52.2, "r²SCAN": 49.0, "PBEsol": 52.6, "LDA": 55.2}, "steepest_slope_as_a_field_there_and_back_MV_per_cm": {"r²SCAN+rVV10": [5.1, 8.2], "r²SCAN": [6.1, 6.2], "PBEsol": [5.0, 8.4], "LDA": [5.7, 9.2]}, "reversed_state's_energy_meV_per_formula_unit": {"r²SCAN+rVV10": -3.0, "r²SCAN": -2.8, "PBEsol": -2.6, "LDA": -2.7}, "r²SCAN+rVV10": {"tetragonal_minimum": "yes", "anions'_mean_travel_against_the_cations_A": 0.549, "effective_charge_of_an_anion_over_that_travel_e": -1.99, "images": {"charge_switched_uC_per_cm2": [0.0, 6.8, 14.0, 20.8, 25.0, 35.9, 46.0, 55.3, 65.2, 75.8, 86.9, 96.1, 104.4], "energy_meV_per_formula_unit": [0.0, 3.7, 9.6, 13.2, 13.6, 9.7, 6.4, 13.1, 22.3, 26.3, 19.5, 4.4, -3.0], "largest_force_left_eV_per_A": 0.05}}, "top": {"r²SCAN+rVV10": {"a_b_c_A": [5.262, 5.072, 5.07], "volume_per_cation_site_A3": 33.83, "by_element": {"Zn": {"coordination": 4.7, "bond_A": 2.071, "bader_charge_e": 1.4}, "Zr": {"coordination": 6.2, "bond_A": 2.129, "bader_charge_e": 2.69}, "W": {"coordination": 5.1, "bond_A": 1.904, "bader_charge_e": 3.12}, "O": {"coordination": 3.0, "bond_A": 2.104, "bader_charge_e": -1.32}}, "mean_anion_shifts_from_fluorite_A": {"tetragonal_along_a": 0.34, "polar_along_c": -0.123, "antipolar_along_c": -0.112}}, "gap_eV": {"r²SCAN+rVV10": 3.13, "HSE06": 4.22}}}, "with the layers changing roles": {"motion": "The spacer layers turn polar as the polar ones turn into spacers. Halfway is the Pbcn structure, or the tetragonal one where the antipolar shift vanishes.", "barrier_meV_per_formula_unit": {"r²SCAN+rVV10": 73.8, "r²SCAN": 43.3, "HSE06": 31.8}, "HSE06_along_the_band": {"about": "The r²SCAN+rVV10 top is image 6, where the start is 0. HSE06 was run on each inner image whose r²SCAN+rVV10 energy over the start is positive and exceeds 80% of HSE06's at that top, and its highest counts as its top. Its own path wasn't relaxed.", "energy_by_image_meV_per_formula_unit": {"2": 17.0, "3": 27.4, "4": 25.5, "5": 15.3, "6": 15.7, "7": 16.6, "8": 29.4, "9": 31.8, "10": 23.0, "11": 10.5}}, "another_way": "In r²SCAN+rVV10 this band keeps an antipolar shift halfway, as the Pbcn structure does. A second band to the same state, begun by the tetragonal structure, has a barrier of 40.5 meV per formula unit. So this route's other values aren't for the lowest way to that state.", "polarisation_uC_per_cm2": {"r²SCAN+rVV10": 52.4, "r²SCAN": 47.5, "PBEsol": 52.9, "LDA": 55.6}, "steepest_slope_as_a_field_there_and_back_MV_per_cm": {"r²SCAN+rVV10": [11.7, 9.0], "r²SCAN": [8.1, 5.6]}, "reversed_state's_energy_meV_per_formula_unit": {"r²SCAN+rVV10": 7.5, "r²SCAN": 7.2, "PBEsol": 7.6, "LDA": 7.9}, "no_field": "In PBEsol and LDA the band takes another way, or is too irregular for one.", "antipolar_shift_near_halfway_A": {"r²SCAN+rVV10": 0.34, "r²SCAN": 0.35, "PBEsol": 0.04, "LDA": 0.01}, "r²SCAN+rVV10": {"anions'_mean_travel_against_the_cations_A": 0.552, "effective_charge_of_an_anion_over_that_travel_e": -1.99, "images": {"charge_switched_uC_per_cm2": [0.0, 10.3, 22.0, 32.9, 42.5, 50.6, 52.3, 50.6, 58.4, 69.6, 83.0, 94.9, 104.9], "energy_meV_per_formula_unit": [0.0, 9.2, 34.2, 58.7, 71.5, 73.7, 73.9, 73.6, 71.4, 59.1, 37.7, 16.3, 7.5], "largest_force_left_eV_per_A": 0.04}}, "top": {"r²SCAN+rVV10": {"a_b_c_A": [5.627, 4.987, 5.165], "volume_per_cation_site_A3": 36.23, "by_element": {"Zn": {"coordination": 5.6, "bond_A": 2.109, "bader_charge_e": 1.42}, "Zr": {"coordination": 5.6, "bond_A": 2.088, "bader_charge_e": 2.69}, "W": {"coordination": 5.5, "bond_A": 1.905, "bader_charge_e": 3.17}, "O": {"coordination": 2.7, "bond_A": 2.068, "bader_charge_e": -1.32}}, "mean_anion_shifts_from_fluorite_A": {"tetragonal_along_a": 0.54, "polar_along_c": -0.004, "antipolar_along_c": 0.34}}, "gap_eV": {"r²SCAN+rVV10": 3.09, "HSE06": 4.23}}}, "across the cation planes": {"motion": "The threefold oxygens go on through a plane of cations, by the Pbcm structure. That moves charge the opposite way to the other two routes.", "barrier_meV_per_formula_unit": {"r²SCAN+rVV10": 112.9, "r²SCAN": 125.3, "PBEsol": 118.5, "LDA": 115.4, "HSE06": 145.2}, "polarisation_uC_per_cm2": {"r²SCAN+rVV10": 68.7, "r²SCAN": 71.2, "PBEsol": 68.7, "LDA": 68.2}, "steepest_slope_as_a_field_there_and_back_MV_per_cm": {"r²SCAN+rVV10": [12.8, 11.8], "r²SCAN": [13.6, 12.7], "PBEsol": [13.6, 12.6], "LDA": [13.6, 12.6]}, "reversed_state's_energy_meV_per_formula_unit": {"r²SCAN+rVV10": 2.7, "r²SCAN": 3.1, "PBEsol": 2.6, "LDA": 2.2}, "r²SCAN+rVV10": {"anions'_mean_travel_against_the_cations_A": 0.72, "effective_charge_of_an_anion_over_that_travel_e": -2.0, "images": {"charge_switched_uC_per_cm2": [0.0, 8.8, 19.4, 32.4, 48.6, 68.0, 87.2, 104.8, 118.5, 128.9, 137.4], "energy_meV_per_formula_unit": [0.0, 7.8, 31.5, 65.8, 98.2, 113.0, 98.1, 64.5, 30.8, 9.5, 2.7], "largest_force_left_eV_per_A": 0.03}}, "top": {"r²SCAN+rVV10": {"a_b_c_A": [5.265, 4.979, 5.005], "volume_per_cation_site_A3": 32.8, "by_element": {"Zn": {"coordination": 5.2, "bond_A": 2.102, "bader_charge_e": 1.4}, "Zr": {"coordination": 6.2, "bond_A": 2.131, "bader_charge_e": 2.67}, "W": {"coordination": 5.7, "bond_A": 1.923, "bader_charge_e": 3.11}, "O": {"coordination": 3.0, "bond_A": 2.095, "bader_charge_e": -1.31}}, "mean_anion_shifts_from_fluorite_A": {"tetragonal_along_a": 0.368, "polar_along_c": 0.622, "antipolar_along_c": 0.619}}, "gap_eV": {"r²SCAN+rVV10": 2.86, "HSE06": 3.94}}}}, "easiest_uniform_route": {"r²SCAN+rVV10": "by the tetragonal structure", "r²SCAN": "by the tetragonal structure", "HSE06": "by the tetragonal structure", "note": "r²SCAN+rVV10 counts the second band with the layers changing roles. The other methods have only the first bands."}, "lowest_free_path_found": {"search": "PET-MAD relaxed 14 paths, towards 3 reversed states. The one that was kept, by its r²SCAN+rVV10 top, began as the route by the tetragonal structure, taken as a moving front. It has 3 high summits in PET-MAD, of which r²SCAN+rVV10 refined 1. No path began from the second, lower band with the layers changing roles, which might have led to a lower one.", "barrier_meV_per_formula_unit": {"r²SCAN+rVV10": 14.2, "r²SCAN": 4.4, "PBEsol": 15.0, "LDA": 15.7, "HSE06": 7.2}, "r²SCAN+rVV10": {"barrier_eV_per_cell": 0.45, "barrier_over_the_lowest_uniform_one": 0.55, "rows_of_oxygen_at_the_top": {"under a fifth of the way": 0, "on their way": 7, "over four fifths of the way": 1}}, "top": {"r²SCAN+rVV10": {"a_b_c_A": [5.278, 5.067, 5.079], "volume_per_cation_site_A3": 33.96, "by_element": {"Zn": {"coordination": 4.3, "bond_A": 2.04, "bader_charge_e": 1.4}, "Zr": {"coordination": 6.2, "bond_A": 2.129, "bader_charge_e": 2.69}, "W": {"coordination": 5.5, "bond_A": 1.913, "bader_charge_e": 3.14}, "O": {"coordination": 3.0, "bond_A": 2.1, "bader_charge_e": -1.32}}, "mean_anion_shifts_from_fluorite_A": {"tetragonal_along_a": 0.351, "polar_along_c": -0.122, "antipolar_along_c": -0.144}}, "gap_eV": {"r²SCAN+rVV10": 3.09, "HSE06": 4.21}}}, "changes": {"from": "ZrO2, stress-free", "the barrier to uniform reversal by the tetragonal structure, in meV per formula unit": {"r²SCAN+rVV10": -16.2, "r²SCAN": -19.5, "PBEsol": -14.8, "LDA": -12.0, "HSE06": -18.9, "methods_agree_on_the_sign": "yes"}, "the barrier to uniform reversal with the layers changing roles, in meV per formula unit": {"r²SCAN+rVV10": -35.3, "r²SCAN": -35.9, "HSE06": -27.7, "methods_agree_on_the_sign": "yes among these, but there is no value in PBEsol and LDA", "note": "The other case's record lists a doubt on this."}, "the barrier to uniform reversal across the cation planes, in meV per formula unit": {"r²SCAN+rVV10": -16.2, "r²SCAN": -17.1, "PBEsol": -16.3, "LDA": -15.3, "HSE06": -18.6, "methods_agree_on_the_sign": "yes"}, "the barrier on the lowest free path found, in meV per formula unit": {"r²SCAN+rVV10": -28.0, "r²SCAN": -36.4, "PBEsol": -26.6, "LDA": -22.6, "HSE06": -33.7, "methods_agree_on_the_sign": "yes", "note": "The two paths differ in kind, as only one has its rows in step at its top."}, "the polarisation that reverses by the tetragonal structure, in μC/cm²": {"r²SCAN+rVV10": -1.5, "r²SCAN": -2.7, "PBEsol": -1.9, "LDA": -1.2, "methods_agree_on_the_sign": "yes"}, "the polarisation that reverses across the cation planes, in μC/cm²": {"r²SCAN+rVV10": 2.2, "r²SCAN": 3.4, "PBEsol": 2.5, "LDA": 2.1, "methods_agree_on_the_sign": "yes"}}, "r²SCAN+rVV10_structure_at_the_top_by_the_tetragonal_structure": {"cell_A": [[10.524, 0.0, 0.0], [0.0, 10.145, 0.0], [0.0, 0.0, 10.141]], "fractional_positions": {"Zn": "0.9943 0.9933 0.0263; 0.5024 0.5026 0.5225", "Zr": "0.9875 0.0094 0.5248; 0.9945 0.2340 0.2631; 0.0065 0.2363 0.7868; 0.9926 0.4910 0.0234; 0.0009 0.5069 0.5243; 0.0036 0.7569 0.2669; 0.0074 0.7489 0.7856; 0.2645 0.0087 0.2737; 0.2510 0.0030 0.7794; 0.2409 0.2378 0.0290; 0.2407 0.2452 0.5392; 0.2482 0.4919 0.7761; 0.2468 0.7416 0.0245; 0.2336 0.7596 0.5208; 0.4964 0.0049 0.0276; 0.4881 0.0071 0.5279; 0.5067 0.2534 0.2820; 0.5077 0.2620 0.7670; 0.4932 0.4992 0.0223; 0.5155 0.7423 0.2822; 0.7554 0.9974 0.2736; 0.7560 0.0079 0.7812; 0.7341 0.2426 0.0273; 0.7408 0.2472 0.5266; 0.7671 0.5035 0.2794; 0.7617 0.5003 0.7662; 0.7446 0.7464 0.0266; 0.7513 0.7489 0.5229", "W": "0.2671 0.5084 0.2853; 0.5095 0.7392 0.7700", "O": "0.1485 0.1161 0.1593; 0.1004 0.1387 0.4082; 0.1396 0.1154 0.6543; 0.1053 0.1091 0.9059; 0.0818 0.3470 0.1243; 0.1827 0.3895 0.3856; 0.0933 0.3634 0.6357; 0.1555 0.3561 0.8856; 0.1672 0.5958 0.1551; 0.1075 0.6250 0.3916; 0.1587 0.6157 0.6430; 0.1043 0.6115 0.9042; 0.0897 0.8398 0.1101; 0.1552 0.8755 0.3726; 0.0752 0.8558 0.6208; 0.1774 0.8427 0.8618; 0.3977 0.1388 0.1491; 0.3533 0.1462 0.3992; 0.3904 0.1397 0.6512; 0.3517 0.1129 0.9069; 0.3253 0.3964 0.1473; 0.4223 0.4183 0.3664; 0.3467 0.3859 0.6414; 0.3991 0.3714 0.8983; 0.4042 0.6383 0.1384; 0.3430 0.6469 0.3774; 0.4167 0.6584 0.6401; 0.3568 0.6258 0.8818; 0.3365 0.8965 0.1175; 0.4125 0.8906 0.3771; 0.3222 0.9072 0.6148; 0.4250 0.8682 0.8660; 0.6398 0.1123 0.1520; 0.5988 0.1212 0.4054; 0.6402 0.1250 0.6535; 0.5983 0.1257 0.9005; 0.5765 0.3531 0.1209; 0.6743 0.3501 0.3630; 0.5990 0.3776 0.6305; 0.6549 0.3762 0.8823; 0.6520 0.6096 0.1451; 0.6129 0.6169 0.4051; 0.6601 0.6504 0.6721; 0.5914 0.6295 0.8952; 0.5901 0.8613 0.1372; 0.6551 0.8664 0.3920; 0.5707 0.8696 0.6507; 0.6618 0.8667 0.8876; 0.8874 0.1155 0.1487; 0.8491 0.1291 0.4007; 0.8930 0.1411 0.6492; 0.8465 0.1476 0.8934; 0.8353 0.3788 0.1280; 0.9285 0.3918 0.3715; 0.8401 0.3993 0.6135; 0.9112 0.3937 0.8679; 0.9080 0.6160 0.1554; 0.8607 0.6336 0.4037; 0.9057 0.6355 0.6513; 0.8511 0.6325 0.9017; 0.8403 0.8635 0.1469; 0.9080 0.8881 0.3815; 0.8244 0.9043 0.6210; 0.9128 0.8956 0.8724"}}, "notes_on_the_results": {"doubts": ["In PBEsol the band with the layers changing roles settled on another way than in r²SCAN+rVV10, so its top (42.0 meV per formula unit) isn't counted as this route's barrier.", "In LDA the band with the layers changing roles settled on another way than in r²SCAN+rVV10, so its top (44.3 meV per formula unit) isn't counted as this route's barrier.", "In r²SCAN+rVV10 the band with the layers changing roles turns sharply at its highest image, which thus wasn't climbing when the band ended. So that barrier is only that image's height, and may be no saddle's.", "On the free path HSE06 has only a point at the r²SCAN+rVV10 top, and is much lower there. Its own top may lie elsewhere on that path and be higher."]}, "run_times": ["tighter r²SCAN+rVV10 relaxations of the phases in our DFT code, 12 runs (96 atoms): 48 to 87 s each on 8 vCPUs (AMD EPYC 9755).", "one route's r²SCAN+rVV10 relaxations and elastic bands in our DFT code, with starts and steps from PET-MAD, 5 runs (96 atoms): 621 to 1,462 s each on 8 vCPUs (AMD EPYC 9755).", "a search for paths with PET-MAD, and its r²SCAN+rVV10 saddles in our DFT code, 2 runs (96 atoms): 1,355 to 1,964 s each on 16 vCPUs (AMD EPYC 9755, Intel Xeon Platinum 8375C).", "r²SCAN+rVV10 single points in our DFT code, with a search for lower electronic states and Bader charges (96 atoms): 1,411 s on 8 vCPUs (AMD EPYC 9755).", "the phases, bands and saddle relaxed again in r²SCAN, in our DFT code, with steps from PET-MAD (96 atoms): 2,698 s on 8 vCPUs (AMD EPYC 9755).", "tighter r²SCAN relaxations of the phases in our DFT code (96 atoms): 392 s on 8 vCPUs (AMD EPYC 9755).", "r²SCAN single points in our DFT code, with a search for lower electronic states (96 atoms): 920 s on 8 vCPUs (AMD EPYC 9755).", "the phases, bands and saddle relaxed again in PBEsol, in our DFT code, with steps from PET-MAD (96 atoms): 1,942 s on 8 vCPUs (AMD EPYC 9755).", "tighter PBEsol relaxations of the phases in our DFT code (96 atoms): 186 s on 8 vCPUs (AMD EPYC 9755).", "PBEsol single points in our DFT code, with a search for lower electronic states (96 atoms): 167 s on 8 vCPUs (AMD EPYC 9755).", "the phases, bands and saddle relaxed again in LDA, in our DFT code, with steps from PET-MAD (96 atoms): 2,425 s on 8 vCPUs (AMD EPYC 9755).", "tighter LDA relaxations of the phases in our DFT code (96 atoms): 125 s on 8 vCPUs (AMD EPYC 9755).", "LDA single points in our DFT code, with a search for lower electronic states (96 atoms): 174 s on 8 vCPUs (AMD EPYC 9755).", "HSE06 single points in our DFT code, with a search for lower electronic states, 2 runs (96 atoms): 55 to 100 s each on one H100.", "r²SCAN+rVV10 single points in our DFT code, with a search for lower electronic states and Berry phases (96 atoms): 2,078 s on 8 vCPUs (AMD EPYC 9755).", "r²SCAN single points in our DFT code, with a search for lower electronic states and Berry phases (96 atoms): 1,868 s on 8 vCPUs (AMD EPYC 9755).", "PBEsol single points in our DFT code, with a search for lower electronic states and Berry phases (96 atoms): 516 s on 8 vCPUs (AMD EPYC 9755).", "LDA single points in our DFT code, with a search for lower electronic states and Berry phases (96 atoms): 445 s on 8 vCPUs (AMD EPYC 9755).", "r²SCAN+rVV10 single points in our DFT code, with a search for lower electronic states, 3 runs (96 atoms): 163 to 227 s each on 8 vCPUs (AMD EPYC 9755)."]}